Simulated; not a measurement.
{"formula": "LiPaAsN", "space_group": "P4/nmm", "property": "elastic stiffness", "method": {"name": "r²SCAN, from the stresses under strains of about 1% with the atoms relaxed, at 0 K", "program": "dft", "known_error": "In our tests of r²SCAN on semiconductors and insulators without moments, the bulk modulus was typically 6% from the measured one (167 crystals), and the shear modulus 4%, mostly too high (57), but no tested crystal had Pa."}, "notes": ["The constants are the independent ones, in Voigt's notation, with x along a and y in the plane of a and b.", "The first three moduli are a polycrystal's, as Hill's means of Reuss's and Voigt's bounds, and they give the sound speeds and the Debye temperature. The hydrostatic bulk modulus is a single crystal's, in the limit of zero pressure. The minimum conductivity is Cahill's estimate of what vibrations alone would carry in the same solid fully disordered, at high temperature, and isn't the crystal's.", "An elastically stable crystal can still have unstable vibrations.", "The values leave out spin–orbit coupling.", "The remaining notes are on the crystal's structure and ground state.", "Few compounds of Pa have been made, so a missing competing phase is likelier than usual.", "The ground state's two gaps alone don't show whether spin–orbit coupling has inverted the bands."], "caution": "The crystal's structure or ground state is in some doubt; see the notes after the results.", "structure": {"origin_choice": 2, "cell": {"a": 3.872, "c": 8.85}, "sites": [["Li", "2a", 0.75, 0.25, 0], ["Pa", "2c", 0.25, 0.25, 0.3634], ["As", "2c", 0.25, 0.25, 0.8082], ["N", "2b", 0.75, 0.25, 0.5]], "relaxed_in": "r²SCAN", "starting_structure": "a calculated one from the Alexandria database"}, "values": {"bulk_modulus_GPa": 95.2, "shear_modulus_GPa": 68.3, "young_modulus_GPa": 165, "poisson_ratio": 0.21, "elastically_stable": true, "elastic_constants_GPa": {"C11": 242, "C12": 51.6, "C13": 48.4, "C33": 121, "C44": 55.9, "C66": 92.1}, "density_g_per_cm3": 8.18, "hydrostatic_bulk_modulus_GPa": 90.2, "bulk_modulus_bounds_GPa": [90.2, 100], "shear_modulus_bounds_GPa": [65.3, 71.3], "universal_anisotropy_index": 0.57, "bulk_over_shear_modulus": 1.4, "young_moduli_along_x_y_z_GPa": [218, 218, 105], "linear_compressibilities_along_x_y_z_per_TPa": [2.35, 2.35, 6.38], "longitudinal_sound_speed_km_per_s": 4.77, "transverse_sound_speed_km_per_s": 2.89, "mean_sound_speed_km_per_s": 3.19, "debye_temperature_K": 373, "minimum_lattice_thermal_conductivity_W_per_m_K": 0.9}, "ground_state": {"method": "r²SCAN", "program": "dft", "energy_above_hull_meV_per_atom": 0, "magnetic_order": "none"}, "notes_on_the_results": {"notes": ["The remaining notes are on the crystal's structure and ground state.", "In r²SCAN, a gap as narrow as this crystal's is often half the real one, or less."]}, "run_times": {"this_property": ["r²SCAN relaxation in a fixed cell for the elastic constants, 4 runs (8 atoms, 2,592 k-points): from 2.1 min (5 steps) to 5.2 min (6 steps) on 16 vCPUs (Intel Xeon), summing to 15 min."]}}